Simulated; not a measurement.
{"formula": "Cs2NaBiCl6", "space_group": "Fm-3m", "property": "spin–orbit splittings at the band edges", "method": {"name": "r²SCAN with spin–orbit coupling", "program": "dft", "known_error": "In our tests on 11 semiconductors with no atom heavier than tellurium, r²SCAN's split-off energies were typically 5% under the measured ones (in Carrier and Wei, arXiv:cond-mat/0403409), while its gaps are usually too narrow, and its spin splittings have had only one test against measurement (Sakano et al., arXiv:1205.3005)."}, "notes": ["The bands, and so the gap, were made self-consistent with spin–orbit coupling, with no atom moved.", "The crystal has an inversion, which with time reversal keeps every level twofold, so no band's spins are split.", "The remaining notes are on the crystal's structure and ground state.", "Without spin–orbit coupling, the gap in r²SCAN+rVV10 of a compound of Pb, Bi or Po can be far wider than the real one, as it is in PbTe and Bi₂Te₃.", "With spin–orbit coupling a gap in r²SCAN+rVV10 is usually too narrow, so it needn't be nearer the real one than the gap without."], "values": {"r²SCAN_gap_without_the_coupling_eV": 4.2, "r²SCAN_gap_with_the_coupling_eV": 3.21, "valence_top_at": "W", "conduction_bottom_at": "Γ", "valence_spin_splitting_meV": 0, "valence_spin_splitting_coefficient_α_eV_Å": 0, "conduction_spin_splitting_meV": 0, "conduction_spin_splitting_coefficient_α_eV_Å": 0}, "measured": ["Measured: optical gap 3.1 eV (powder, diffuse reflectance)."], "structure": {"cell": {"a": 10.767}, "sites": [["Cs", "8c", 0.25, 0.25, 0.25], ["Na", "4a", 0, 0, 0], ["Bi", "4b", 0.5, 0.5, 0.5], ["Cl", "24e", 0.2502, 0, 0]], "relaxed_in": "r²SCAN+rVV10", "starting_structure": "a measured one from the Crystallography Open Database"}, "ground_state": {"method": "r²SCAN+rVV10", "program": "dft", "energy_above_hull_meV_per_atom": 0, "magnetic_order": "none"}, "notes_on_the_results": {"notes": ["Without the coupling, the conduction edge at L has three levels within 944 meV. With it, the second pair of levels there lies 1.76 eV higher than the first, and the third 2.32 eV higher. The closest fit to one threefold level has a split-off energy of 1.87 eV. That doesn't count as a value, since levels so far apart may be unrelated, and fit by chance.", "Without the coupling, the valence edge isn't a threefold level that lies clear of the other bands, so it gets no split-off energy."]}, "run_times": {"this_property": ["r²SCAN single point, 2 runs (10 atoms): 4 s (3×3×3 k-mesh) and 4 s (5×5×5 k-mesh) on 4 vCPUs (AMD EPYC).", "r²SCAN single point with band energies, 2 runs (10 atoms, 3×3×3 k-mesh): 6 s (bands at 22 k-points) and 10 s (bands at 13 k-points) on 4 vCPUs (AMD EPYC).", "r²SCAN+SOC single point with band energies (10 atoms, 3×3×3 k-mesh, with a search for the band edges over many further k-points): 7 s on 16 vCPUs (AMD EPYC).", "Together these used 3.5 vCPU-minutes."]}}